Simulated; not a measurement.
{"formula": "Cu4OF6", "space_group": "P1", "property": "band gap", "method": {"name": "HSE06, without phonons or spin–orbit coupling", "program": "dft", "known_error": "In our tests on nine magnetic oxides of copper, HSE06's gap was always wider than the measured one, by 1.4 eV on average."}, "notes": ["The least direct gap is taken within one spin.", "Excitations within a partly filled d shell can absorb light far below this gap.", "Coordinates of k are in the reciprocal axes of the conventional cell.", "The remaining notes are on the crystal's structure and ground state.", "r²SCAN can choose the wrong magnetic order, or give one to a crystal that really has none."], "caution": "The crystal's structure or ground state is in some doubt; see the notes after the results.", "values": {"band_gap_eV": 4.12, "gap_type": "indirect, but nearly direct", "valence_top_at": "zone-boundary point k = (0.5, 0, 0)", "conduction_bottom_at": "Γ", "least_direct_gap_eV": 4.13, "least_direct_gap_at": "zone-boundary point k = (0.5, 0, 0)", "sizes_of_the_largest_moments_within_atomic_spheres_μB": {"Cu": 0.8, "O": 0.13}}, "structure": {"cell": {"a": 5.395, "b": 6.784, "c": 6.818, "alpha": 90.59, "beta": 94.88, "gamma": 94.71}, "sites": [["Cu", "1a", 0, 0, 0], ["Cu", "1a", 0.0329, 0.0068, 0.4945], ["Cu", "1a", 0.1455, 0.5203, 0.5119], ["Cu", "1a", 0.2096, 0.514, 0.0129], ["Cu", "1a", 0.4998, 0.2643, 0.7381], ["Cu", "1a", 0.5323, 0.7576, 0.7441], ["Cu", "1a", 0.6441, 0.7761, 0.2584], ["Cu", "1a", 0.7122, 0.2758, 0.2537], ["O", "1a", 0.3405, 0.5065, 0.762], ["O", "1a", 0.8442, 0.0241, 0.2426], ["F", "1a", 0.0307, 0.5308, 0.2398], ["F", "1a", 0.1566, 0.984, 0.7608], ["F", "1a", 0.2137, 0.2333, 0.0487], ["F", "1a", 0.3114, 0.2095, 0.4835], ["F", "1a", 0.3413, 0.772, 0.488], ["F", "1a", 0.3564, 0.7908, 0.0621], ["F", "1a", 0.5297, 0.5026, 0.2694], ["F", "1a", 0.6568, 0.024, 0.7206], ["F", "1a", 0.7087, 0.3081, 0.9734], ["F", "1a", 0.8134, 0.7448, 0.9448], ["F", "1a", 0.8413, 0.7509, 0.509], ["F", "1a", 0.8552, 0.325, 0.5303]], "relaxed_in": "r²SCAN", "starting_structure": "a calculated one from the Materials Project"}, "ground_state": {"method": "r²SCAN", "program": "dft", "energy_above_hull_meV_per_atom": 40, "band_gap_eV": 1.27, "magnetic_order": "ferrimagnetic"}, "notes_on_the_results": {"notes": ["Both edges belong to the minority spin.", "The remaining notes are on the crystal's structure and ground state.", "The crystal's relaxation moved far from the starting structure.", "The crystal's structure is within 0.1 Å of space group Cc.", "The crystal's relaxation began in space group P4_2/nmc with 22 atoms in the primitive cell, and didn't keep that symmetry."]}, "run_times": {"this_property": ["HSE06 single point with band energies (22 atoms, 36 k-points, bands at 8 k-points, spin-polarised): 2.4 min on 16 vCPUs (AMD EPYC)."]}}